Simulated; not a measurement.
{"material": "amorphous Si₅₆La₃₀Mg₈K₆ oxide", "nominal_atomic_percent": {"K": 2.24, "La": 11.19, "Mg": 2.99, "O": 62.69, "Si": 20.9}, "how_its_cells_were_made": "The learned potential PET-MAD-S 1.6 cooled 6 melts of about 101 atoms (starting temperature 3600 to 4200 K) at 79 to 92 K/ps, with its pressure corrected to DFT's, to 45% of their starting temperature, and then to 300 K in a few ps. VASP, in r²SCAN+rVV10 without spin, then relaxed each glass's atoms and volume at 0 K. Springs kept the hot anions from pairing. So fast a quench leaves more disorder than a real glass has, and the composition may really crystallise or unmix.", "cells": 6, "density": {"method": "The volume that VASP's r²SCAN+rVV10 gave after the learned potential's quench.", "known_error": "It was 4% from the measured density (root mean square) in 45 oxide glasses and dense films.", "g_per_cm3": 3.81}, "thermal_conductivity": {"method": "Calculated by the harmonic theory of Allen and Feldman, in r²SCAN+rVV10 without spin, by our plane-wave PAW DFT code. That relaxed each cell's atoms again at its volume, to 0.003 eV/Å, and found its force constants by perturbation theory, at 500 eV and Γ. They were interpolated to 4×4×4 wavevectors, with the long-ranged forces of the Born charges. A mode's diffusivity sums its couplings to the others by the heat flux, and we gave that sum's delta function a Gaussian's standard deviation of 1.2 to 1.3 meV, which is four spacings of the lower half of the modes. The modes have Bose–Einstein statistics, and the structure is frozen at every temperature. Anharmonicity, the long free paths of sound waves, any electrons' heat and a film's interfaces are left out.", "known_error": "It usually reads low, and it failed its check on films. For about 55 bulk oxide glasses at room temperature, it gave a median 0.8 of the measured value, and 0.65 to 1.1 for eight in ten. About a quarter of those were measured as diffusivities, which we multiplied by our own heat capacities. For 19 oxide and nitride films the median was 0.8 too, but that range was 0.5 to 1.6, and it predicted the changes between one laboratory's films no better than assuming none. In–Zn and In–Ga–Zn oxides read 0.45 to 0.75, and no oxide of Hf or Zr could be checked. Other temperatures are nearly unchecked, and the cold values can be much lower still, as Si₃N₄'s was at 100 K.", "numerical_tests": "In tests on three to fourteen oxide cells each, other k-points, a higher cutoff or HSE06 moved the value at 300 K by under 2%. Twice the atoms moved Al₂O₃'s by 2%, and SiO₂'s by −1 ± 8%. VASP's force constants, with our own sum, agreed within 3% in two cells.", "cautions": ["Some of these results are doubtful; see the notes after them."], "at_300_k_w_per_m_k": 0.629, "its_standard_error_over_the_cells": 0.02, "by_cell_at_300_k_w_per_m_k": {"1": 0.584, "2": 0.671, "3": 0.631, "4": 0.605, "5": 0.603, "6": 0.677}, "thermal_diffusivity_at_300_k_mm2_per_s": 0.322, "by_temperature_w_per_m_k": {"100 K": 0.351, "150 K": 0.461, "200 K": 0.536, "250 K": 0.589, "300 K": 0.629, "400 K": 0.683, "500 K": 0.716, "600 K": 0.738}, "notes_on_the_results": {"cautions": ["In cell 2, some interpolated modes away from Γ are imaginary, and are left out."]}}, "minimum_thermal_conductivity": {"method": "Cahill and Pohl's formula, for comparison, with the speeds of sound from Voigt's averages of VASP's r²SCAN+rVV10 elastic constants. For those a learned potential proposed how the ions follow a strain.", "known_error": "For about 75 oxides and nitrides, the value at 300 K was a median 1.0 times the measured one, and 0.7 to 1.6 for eight in ten. Such cells' Young's moduli average about a fifth under the measured ones, so the speeds are probably a tenth low.", "longitudinal_and_transverse_speeds_km_per_s": [4.89, 2.68], "at_300_k_w_per_m_k": 0.87, "at_high_temperature_w_per_m_k": 0.96}, "thermodynamics": {"method": "Our harmonic sums over the same r²SCAN+rVV10 modes of our DFT code, at constant volume.", "known_error": "They weren't checked against measurements. They leave out anharmonicity, expansion, the glass transition and the configurational entropy.", "heat_capacity_j_per_g_k": {"100 K": 0.222, "150 K": 0.323, "200 K": 0.401, "250 K": 0.463, "300 K": 0.513, "400 K": 0.585, "500 K": 0.631, "600 K": 0.662}, "vibrational_entropy_at_300_k_j_per_k_and_mole_of_atoms": 18.6, "zero_point_energy_mev_per_atom": 84.4}, "vibrations": {"method": "Our sums over the same harmonic r²SCAN+rVV10 modes and Allen–Feldman diffusivities of our DFT code, with the cells pooled. A participation ratio is 1 where all atoms share a mode's energy equally.", "known_error": "They weren't checked against measurements. In four cells of various glasses, VASP's wavenumbers agreed within about 5 cm⁻¹ (root mean square). So small a cell describes the lowest band poorly, and overstates a localised mode's participation ratio.", "columns": ["per cent of the modes", "their mean diffusivity in mm²/s", "per cent of the conductivity at 300 K", "their mean participation ratio at Γ", "per cent of the infrared intensity at Γ, by the Born charges of every cell"], "by_wavenumber_per_cm": {"0 to 100": [10.0, 0.57, 25.8, 0.2, 1.1], "100 to 200": [17.2, 0.384, 29.0, 0.37, 5.7], "200 to 300": [13.9, 0.28, 15.9, 0.4, 6.6], "300 to 400": [11.8, 0.262, 11.3, 0.37, 7.1], "400 to 500": [11.9, 0.266, 9.9, 0.41, 11.7], "500 to 600": [7.6, 0.193, 4.0, 0.32, 5.8], "600 to 700": [3.6, 0.088, 0.7, 0.2, 2.2], "700 to 800": [3.8, 0.086, 0.6, 0.15, 3.9], "800 to 900": [3.2, 0.061, 0.2, 0.09, 9.7], "900 to 1000": [8.5, 0.144, 1.2, 0.18, 25.4], "1000 to 1100": [7.0, 0.232, 1.3, 0.17, 17.2], "1100 to 1200": [1.5, 0.183, 0.2, 0.07, 3.6], "1200 to 1300": [0.1, 0.046, 0.0, 0.02, 0.1]}}, "dielectric_response": {"method": "Perturbation theory in r²SCAN+rVV10 by our DFT code, on a shifted 2×2×2 mesh, with the ions' part from the harmonic modes at Γ. One soft mode can dominate that part in a cell, so these are medians over every cell.", "known_error": "These weren't themselves checked against measurements. In 356 oxide cells both constants were a median 2% above those of a method in VASP, whose static constant erred by about 25% against measured oxides. That one was 1.6 to 1.8 times too high for five of nine films with much La or Zr, and only 0.4 to 0.6 of the four highest measured constants, those of Nb₂O₅, SrTa₂O₆, LaLuO₃ and a bismuth borate.", "electronic_dielectric_constant": 2.89, "static_dielectric_constant": 10.9, "mean_born_charges_e": {"K": 1.23, "La": 3.91, "Mg": 2.03, "O": -1.9, "Si": 3.18}}, "run_times": ["r²SCAN+rVV10 relaxation, perturbation theory with a field and Allen–Feldman sums in our DFT code, 6 runs (97 to 102 atoms): 509 to 646 s each on 16 vCPUs (AMD EPYC)."]}